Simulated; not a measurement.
{"material": "amorphous Si₇₄Mg₁₈La₈ oxynitride with 27% N", "nominal_atomic_percent": {"La": 3.11, "Mg": 7.01, "N": 16.49, "O": 44.58, "Si": 28.81}, "how_its_cells_were_made": "The learned potential PET-MAD-S 1.6 cooled 6 melts of about 102 atoms (starting temperature 3600 to 4200 K) at 80 to 93 K/ps, with its pressure corrected to DFT's, to 45% of their starting temperature, and then to 300 K in a few ps. VASP, in r²SCAN+rVV10 without spin, then relaxed each glass's atoms and volume at 0 K. Springs kept the hot anions from pairing. So fast a quench leaves more disorder than a real glass has, and the composition may really crystallise or unmix.", "cell": "Number 2 of 6. One cell's values scatter about the glass's.", "atoms_in_the_cell": {"La": 3, "Mg": 7, "N": 17, "O": 44, "Si": 29}, "structure": {"method": "A learned potential's quench, last relaxed in r²SCAN+rVV10 by our DFT code.", "cubic_cell_side_angstrom": 10.765, "positions_angstrom": {"La": [[7.69, 8.33, 9.7], [10.42, 8.61, 6.53], [4.24, 3.85, 1.88]], "Mg": [[9.02, 1.26, 3.52], [7.87, 4.01, 1.72], [5.59, 4.53, 7.19], [8.96, 7.62, 3.13], [9.65, 3.05, 9.65], [3.47, 0.07, 2.06], [2.48, 6.2, 7.25]], "N": [[1.09, 6.4, 1.47], [7.6, 3.27, 5.21], [6.2, 8.06, 0.79], [8.6, 5.49, 3.6], [6.19, 3.51, 0.41], [9.68, 7.21, 10.54], [6.69, 1.42, 7.03], [9.43, 0.07, 7.42], [5.27, 1.41, 9.36], [10.0, 4.39, 0.8], [7.96, 1.75, 9.74], [8.73, 7.06, 7.45], [0.52, 4.68, 3.55], [10.5, 0.37, 2.6], [7.46, 0.42, 4.56], [9.8, 4.82, 6.14], [1.48, 10.46, 0.96]], "O": [[1.32, 10.45, 9.01], [1.97, 3.85, 1.45], [3.58, 10.26, 10.29], [2.83, 1.43, 5.66], [1.97, 5.3, 5.73], [2.11, 0.09, 3.47], [1.85, 8.51, 3.05], [10.47, 8.63, 1.88], [3.79, 7.85, 7.12], [0.27, 1.74, 10.39], [6.16, 7.87, 7.36], [8.36, 1.95, 1.7], [4.22, 5.66, 7.97], [6.77, 5.83, 5.74], [9.66, 4.96, 8.97], [7.02, 10.52, 0.82], [6.29, 6.37, 9.14], [0.54, 6.67, 7.63], [4.54, 10.34, 7.43], [4.31, 3.37, 6.58], [7.76, 5.47, 0.1], [5.43, 9.26, 5.18], [8.92, 2.66, 7.65], [2.96, 5.95, 3.34], [7.34, 8.94, 3.07], [1.43, 8.24, 10.38], [6.18, 4.5, 3.24], [9.44, 10.71, 0.17], [7.08, 10.36, 8.55], [0.66, 0.02, 5.73], [7.84, 8.45, 5.43], [3.11, 3.51, 4.13], [6.48, 3.95, 8.82], [5.2, 1.93, 4.62], [3.56, 7.62, 1.39], [0.72, 1.9, 7.71], [4.31, 7.82, 9.61], [4.95, 5.69, 0.32], [3.97, 1.61, 1.02], [5.04, 9.98, 2.54], [9.99, 2.1, 5.44], [2.7, 1.89, 9.46], [2.84, 9.53, 5.61], [10.3, 7.16, 4.65]], "Si": [[8.13, 0.88, 0.5], [2.03, 9.72, 10.31], [6.68, 1.72, 5.33], [4.26, 9.18, 6.32], [6.27, 5.03, 10.21], [2.09, 4.84, 4.25], [6.92, 9.61, 4.57], [0.9, 9.82, 2.52], [7.38, 7.23, 6.47], [3.9, 1.13, 10.27], [2.36, 7.12, 2.36], [6.43, 2.6, 9.8], [7.25, 4.82, 4.39], [3.88, 2.62, 5.31], [4.77, 7.34, 0.36], [9.37, 5.58, 10.55], [1.26, 1.31, 9.11], [10.52, 1.07, 6.64], [10.08, 5.52, 4.49], [2.17, 0.12, 5.07], [4.92, 7.08, 8.28], [9.9, 5.84, 7.56], [9.05, 3.3, 6.15], [0.26, 7.62, 0.64], [6.29, 9.39, 1.79], [10.76, 0.59, 0.93], [5.74, 0.44, 8.04], [0.66, 4.71, 1.74], [8.13, 1.0, 8.02]]}}, "density": {"method": "The volume that VASP's r²SCAN+rVV10 gave after the learned potential's quench.", "known_error": "It was 4% from the measured density (root mean square) in 45 oxide glasses and dense films.", "g_per_cm3": 3.12}, "thermal_conductivity": {"method": "Calculated by the harmonic theory of Allen and Feldman, in r²SCAN+rVV10 without spin, by our plane-wave PAW DFT code. That relaxed the cell's atoms again at its volume, to 0.003 eV/Å, and found its force constants by perturbation theory, at 500 eV and Γ. They were interpolated to 4×4×4 wavevectors, with the long-ranged forces of the Born charges. A mode's diffusivity sums its couplings to the others by the heat flux, and we gave that sum's delta function a Gaussian's standard deviation of 1.5 meV, which is four spacings of the lower half of the modes. The modes have Bose–Einstein statistics, and the structure is frozen at every temperature. Anharmonicity, the long free paths of sound waves, any electrons' heat and a film's interfaces are left out.", "known_error": "It usually reads low, and it failed its check on films. For about 55 bulk oxide glasses at room temperature, it gave a median 0.8 of the measured value, and 0.65 to 1.1 for eight in ten. About a quarter of those were measured as diffusivities, which we multiplied by our own heat capacities. For 19 oxide and nitride films the median was 0.8 too, but that range was 0.5 to 1.6, and it predicted the changes between one laboratory's films no better than assuming none. In–Zn and In–Ga–Zn oxides read 0.45 to 0.75, and no oxide of Hf or Zr could be checked. Other temperatures are nearly unchecked, and the cold values can be much lower still, as Si₃N₄'s was at 100 K.", "at_300_k_w_per_m_k": 0.931, "along_x_y_and_z_at_300_k_w_per_m_k": [1.01, 0.899, 0.882], "by_temperature_w_per_m_k": {"100 K": 0.403, "150 K": 0.599, "200 K": 0.744, "250 K": 0.851, "300 K": 0.931, "400 K": 1.04, "500 K": 1.11, "600 K": 1.15}}, "dielectric_response": {"method": "Perturbation theory in r²SCAN+rVV10 by our DFT code, on a shifted 2×2×2 mesh, with the ions' part from the harmonic modes at Γ. One soft mode can dominate that part in a cell.", "known_error": "These weren't themselves checked against measurements. In 356 oxide cells both constants were a median 2% above those of a method in VASP, whose static constant erred by about 25% against measured oxides. That one was 1.6 to 1.8 times too high for five of nine films with much La or Zr, and only 0.4 to 0.6 of the four highest measured constants, those of Nb₂O₅, SrTa₂O₆, LaLuO₃ and a bismuth borate.", "electronic_dielectric_constant": 3.0, "static_dielectric_constant": 8.06, "mean_born_charges_e": {"La": 3.92, "Mg": 2.11, "N": -2.19, "O": -1.85, "Si": 3.18}}, "run_times": ["r²SCAN+rVV10 relaxation, perturbation theory with a field and Allen–Feldman sums in our DFT code (100 atoms): 475 s on 16 vCPUs (AMD EPYC)."]}